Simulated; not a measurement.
{"formula": "YBO2Se", "space_group": "Cmc2_1", "property": "point defect", "of": {"defect": "F on Se's site"}, "method": {"name": "HSE06 supercell at one k-point, with the atoms held where r²SCAN left them after a search in PBEsol, and corrected for its size", "program": "VASP 6.6.1, with our DFT code for the band gap and the permittivities, and pydefect 0.10.1 for the correction"}, "notes": ["Charges from +1 to −1 were calculated, in a supercell of 50 atoms whose images lie 9.7 Å apart. There, at one mean-value k-point, away from Γ, VASP relaxed ten defect structures with PBEsol, and then, with r²SCAN, the best at each charge that the defect held. A relaxation stops, often at its first step in the second functional, once it is predicted to gain under 4 meV more in the first or 8 meV in the second, and that gain is counted. One that runs out of steps may have up to 50 meV left. The size correction (after Kumagai and Oba) uses a static permittivity of 6.2 to 11.4 by axis.", "Only the nearest neighbours are listed, so longer bonds may be left out.", "The remaining notes are on the crystal's structure and ground state.", "The gap in r²SCAN is typically 20 to 30% too narrow, by our tests."], "caution": "Some of these results are doubtful; see the notes after them.", "structure": {"cell": {"a": 5.635, "b": 16.49, "c": 4.18}, "sites": [["Y", "4a", 0, 0.1805, 0], ["B", "4a", 0, 0.0403, 0.4118], ["O", "4a", 0, 0.0315, 0.0808], ["O", "4a", 0, 0.116, 0.5155], ["Se", "4a", 0, 0.31, 0.5076]], "relaxed_in": "r²SCAN", "starting_structure": "a calculated one from the Open Quantum Materials Database"}, "values": {"host_band_gap_eV": 3.28, "stable_charges": [1, 0], "further_charges_may_be_stable": true, "transition_levels": [{"charges": "+1/0", "above_valence_band_eV": null, "below_conduction_band_eV": null}]}, "ground_state": {"method": "r²SCAN", "program": "our DFT code", "energy_above_hull_meV_per_atom": 0, "magnetic_order": "none"}, "notes_on_the_results": {"notes": ["VASP then ran HSE06 on two of the defect's structures and on the perfect cell, with the atoms held. Those are the states that were stable in r²SCAN or might become so, and the hybrid hasn't tested any other charge. The valence-band top is the perfect cell's highest level, moved by r²SCAN's step from its k-point to the true top, and the gap of 3.3 eV is HSE06's by our DFT code.", "As the Fermi level rises through the gap, the defect's charge goes from +1 to 0. (+1/0) isn't settled: at a charge of 0, the study in r²SCAN, with self-interaction taken out, traps its electron, and the hybrid binds it less than that study does, and by under 0.6 eV if at all, on a structure from that study. It isn't known whether the defect can turn negative.", "Counting from the valence-band top, the study from r²SCAN's energies, in the same gap, has (+1/0) at 2.77 eV. That study's energy at a charge of 0 isn't plain r²SCAN's, whose self-interaction tends to spread a carrier. The trapped electron's energy is taken from its orbital, as calculated in the same structure without that carrier. Not all of that study's levels are settled.", "At a charge of +1, it has 3 Y at 2.28 to 3.12 Å and 1 O at 2.72 Å, where Se had 4 Y at 2.82 to 3.01 Å and 1 O at 3.20 Å (of which 1 Y is now 3.63 Å away), and lies 0.8 Å off the site.", "With self-interaction taken out, the study in r²SCAN traps an electron 0.51 eV from the conduction-band bottom, at a charge of 0. Methods can differ by half an eV or more on such a carrier, even on one structure.", "At a charge of −1 the extra electrons spread widely from each of the search's usual starting structures that settled in PBEsol, whose conduction band lies too low. So four distorted starting structures were relaxed again at a k-point where that band lies 0.16 eV higher. None gave a settled structure with those electrons localised in the gap. A DX centre isn't ruled out.", "These further numbers aren't settled. A state at a charge of 0 isn't counted, since a carrier is bound less than in r²SCAN with its self-interaction taken out. If it is counted, then by HSE06's own states, at +1 and 0, (+1/0) lies 0.20 eV below the conduction-band bottom.", "No starting structure put a second electron into the first one's distortion, so a state with two may lie lower than any here, which would deepen its level or add one.", "HSE06 often makes so wide a gap too narrow, by a few tenths of an eV or, in the widest, by over 2 eV, so levels may lie further from one edge or both than is given, and one just inside the true gap may be missed."], "on_the_method": {"known_error": "Twenty donors' levels were 0.13 eV from measured ones on average, but the eight deeper than 0.1 eV were 0.3 off and the worst 1.2."}}, "run_times": {"this_property": ["Our DFT code, r²SCAN single point (10 atoms, 48 k-points): 8 s on 4 vCPUs (AMD EPYC).", "Our DFT code, HSE06 single point with band energies (10 atoms, 48 k-points, bands at 2 k-points): 8.1 min on 16 vCPUs (AMD EPYC).", "Our DFT code, r²SCAN single point with band energies (10 atoms, 105 k-points, bands at 4 k-points): 11 s on 4 vCPUs (AMD EPYC).", "Our DFT code, r²SCAN DFPT Γ-point phonons, permittivity and Born charges with their ground state (10 atoms, 48 k-points, further k-points of its own for the field's response): 30 s on 16 vCPUs (AMD EPYC).", "pydefect, finite-size charge corrections, 16 runs: 2 to 5 s each on 4 vCPUs, summing to 47 s.", "Its runs, timed or not, include those on the perfect crystal, and the semilocal search for the defect's structures."]}}